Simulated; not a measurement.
{"formula": "La2AgAl", "space_group": "P4/mmm", "property": "Bader charges", "method": {"name": "r²SCAN, with Bader's analysis of the density", "program": "our DFT code", "known_error": "In our tests on over 100 crystals, our DFT code's and VASP's mean charges of an element differed by 0.01 e in the median, and by about 0.3 e at most, in perchlorates, where our DFT code's match a calculation with all the electrons."}, "notes": ["A Bader charge is not an oxidation state: in a salt it's usually smaller, and in an alloy it also counts how the atoms share the space.", "Our own script averages the atoms' charges, and gives any maximum of the density on a bond between two like atoms of a non-metal or metalloid to those atoms.", "Electrons between the atoms, as in an electride, count as an atom's unless the density has a maximum there."], "caution": "The crystal's structure or ground state is in some doubt; see the notes after the results.", "structure": {"cell": {"a": 3.72, "c": 7.992}, "sites": [["La", "2g", 0, 0, 0.2534], ["Ag", "1c", 0.5, 0.5, 0], ["Al", "1d", 0.5, 0.5, 0.5]], "relaxed_in": "r²SCAN", "starting_structure": "a calculated one from the Alexandria database"}, "values": {"mean_charges_e": {"La": 1.16, "Ag": -1.12, "Al": -1.2}, "mean_basin_volumes_Å3": {"La": 25.4, "Ag": 29.6, "Al": 30.1}}, "ground_state": {"method": "r²SCAN", "program": "our DFT code", "energy_above_hull_meV_per_atom": 34, "magnetic_order": "none"}, "notes_on_the_results": {"notes": ["The remaining notes are on the crystal's structure and ground state.", "Learned potentials relaxed some other structures of this formula and put them higher, and DFT didn't calculate them, so one may still be lower."]}, "run_times": {"this_property": ["Our DFT code, r²SCAN single point with Bader charges (4 atoms, 1,960 k-points): 19 s on 4 vCPUs (AMD EPYC)."]}}